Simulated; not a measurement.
{"formula": "Tm15S22", "space_group": "C2/m", "property": "plasma frequency and Fermi velocity", "method": {"name": "r²SCAN", "program": "Our DFT code and BoltzTraP2 26.3.1", "known_error": "In our tests on 28 metals, its plasma frequencies missed the measured ones by 13% in the median and were mostly too high, most of all in the magnets Fe and FeSn, at 1.7 and 2.6 times the measured."}, "notes": ["BoltzTraP2 interpolated the bands from 211 irreducible k-points. The sums over the Fermi surface are at 300 K, without spin–orbit coupling. The plasma frequency is Drude's, unscreened. All electrons are taken to have one mean free path λ, which isn't calculated. Correlations that make electrons heavier are left out.", "The remaining notes are on the crystal's structure and ground state.", "Tm is calculated as trivalent, with its 4f electrons held in the core, so their moment and levels are left out. Its PAW file is pslibrary's, regenerated with an added f projector that was set by agreement with VASP."], "structure": {"cell": {"a": 38.459, "b": 3.834, "c": 11.136, "beta": 90.78}, "sites": [["Tm", "2a", 0, 0, 0], ["Tm", "4i", 0.0684, 0, 0.3575], ["Tm", "4i", 0.1053, 0, 0.0121], ["Tm", "4i", 0.2015, 0, 0.9451], ["Tm", "4i", 0.2657, 0, 0.3536], ["Tm", "4i", 0.343, 0, 0.6924], ["Tm", "4i", 0.3662, 0, 0.3402], ["Tm", "4i", 0.4598, 0, 0.2709], ["S", "4i", 0.0068, 0, 0.2388], ["S", "4i", 0.0906, 0, 0.7536], ["S", "4i", 0.1333, 0, 0.4626], ["S", "4i", 0.1668, 0, 0.1512], ["S", "4i", 0.1864, 0, 0.6933], ["S", "4i", 0.2551, 0, 0.121], ["S", "4i", 0.2798, 0, 0.5927], ["S", "4i", 0.3525, 0, 0.0908], ["S", "4i", 0.4067, 0, 0.7928], ["S", "4i", 0.4478, 0, 0.4975], ["S", "4i", 0.4511, 0, 0.0294]], "relaxed_in": "r²SCAN", "starting_structure": "a measured one from the Crystallography Open Database"}, "values": {"plasma_frequency_eV": 1.25, "rms_fermi_velocity_1e5_m_per_s": 4.77, "resistivity_times_mean_free_path_1e-16_ohm_m2": 155, "lowest_plasma_frequency_eV": 0.34, "highest_plasma_frequency_eV": 1.97, "resistivity_times_mean_free_path_along_best_axis_1e-16_ohm_m2": 66.7, "resistivity_times_mean_free_path_along_worst_axis_1e-16_ohm_m2": null}, "ground_state": {"method": "r²SCAN", "program": "our DFT code", "energy_above_hull_meV_per_atom": 13, "magnetic_order_without_4f_moments": "none"}, "notes_on_the_results": {"notes": ["The plasma frequency is 1.97 eV along b, 0.85 at 24° from [10−1] and 0.34 at 34° from [101], with a root mean square of 1.25. On their own k-mesh, these sums have 0.059 states per eV and atom at the Fermi level.", "The resistivity times λ is 66.7 × 10⁻¹⁶ Ω m² along b, 275 at 25° from [10−1] and 1500 at 33° from [101], with a harmonic mean of 155. A product of over 999 isn't given as a value, since it is only rough, and the k-mesh's noise can make it far too low.", "The remaining notes are on the crystal's structure and ground state.", "The ground state's Fermi level lies about 0.6 eV above a gap of about 1.4 eV, with 1 electron between them for every 37 atoms."]}, "run_times": {"this_property": ["Our DFT code, r²SCAN single point with band energies, 5 runs (37 atoms, 60 k-points): from 27 s (bands at 30 k-points) to 1.9 min (bands at 320 k-points) on 16 vCPUs (AMD EPYC), summing to 5.8 min.", "BoltzTraP2, band interpolation and Boltzmann transport, 3 runs (37 atoms, 4 bands): from 1 s (30 irreducible k-points) to 2 s (211 irreducible k-points) on 4 vCPUs (Intel Xeon), summing to 5 s.", "Together these used 94 vCPU-minutes."]}}